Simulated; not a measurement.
{"formula": "CsSrAsCl6", "space_group": "P312", "property": "electric field gradients and quadrupole couplings", "method": {"name": "r²SCAN+rVV10", "program": "dft", "known_error": "In our tests on 74 crystals, 83 quadrupole couplings of various elements lay typically 10% from the measured ones, and within 25% four times in five, though small ones can be far off."}, "notes": ["The gradients are for atoms at rest. Vzz is the tensor's principal value of largest size. A coupling is the size of eQVzz/h, for the isotope's tabulated quadrupole moment Q (Stone, IAEA, INDC(NDS)-0833, 2021).", "The remaining notes are on the crystal's structure and ground state.", "The gap of a halide in r²SCAN+rVV10 is typically 25 to 35% too narrow, by our tests."], "values": {"sites": {"Cs": {"Vzz_1e21_V_per_m2": -3.84, "asymmetry": 0.0, "isotope": "133Cs", "quadrupole_coupling_size_MHz": 0.319, "highest_NQR_line_MHz": 0.068}, "Sr": {"Vzz_1e21_V_per_m2": 3.48, "asymmetry": 0.0, "isotope": "87Sr", "quadrupole_coupling_size_MHz": 25.7, "highest_NQR_line_MHz": 4.28}, "As": {"Vzz_1e21_V_per_m2": -0.125, "asymmetry": 0.0, "isotope": "75As", "quadrupole_coupling_size_MHz": 0.936, "highest_NQR_line_MHz": 0.468}, "Cl": {"Vzz_1e21_V_per_m2": 13.0, "asymmetry": 0.22, "Vzz_axis": "towards a neighbouring As", "isotope": "35Cl", "quadrupole_coupling_size_MHz": 25.7, "highest_NQR_line_MHz": 13.0}}}, "structure": {"cell": {"a": 7.075, "c": 7.373}, "sites": [["Cs", "1a", 0, 0, 0], ["Sr", "1d", "1/3", "2/3", 0.5], ["As", "1f", "2/3", "1/3", 0.5], ["Cl", "6l", 0.3884, 0.0392, 0.7006]], "relaxed_in": "r²SCAN+rVV10", "starting_structure": "a calculated one from the Alexandria database"}, "ground_state": {"method": "r²SCAN+rVV10", "program": "dft", "energy_above_hull_meV_per_atom": 118, "magnetic_order": "none"}, "notes_on_the_results": {"notes": ["By Löwdin's projections, Cl's p orbital along the axis of Vzz holds 1.64 electrons, and the two across it 1.89 each on average. These counts move charge from anions to cations, so they compare only between sites with like neighbours, and to about 0.03 electron. In our tests such counts followed large changes of a gradient, but not always those of about 10%."]}, "run_times": {"this_property": ["r²SCAN+rVV10 single point with electric field gradients (9 atoms, 150 k-points): 22 s on 4 vCPUs (Intel Xeon).", "r²SCAN+rVV10 single point (9 atoms, 150 k-points): 53 s on 4 vCPUs (Intel Xeon).", "Together these used 5.0 vCPU-minutes."]}}